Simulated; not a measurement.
{"formula": "TiNb4Sn", "space_group": "Cmmm", "property": "relaxed structure and formation energy", "method": {"name": "r²SCAN", "program": "dft", "known_error": "On alloys and other crystals with few anions or none in our tests, it missed measured formation enthalpies by 0.05 eV per atom and volumes by 1.5% on average. Its competing phases and elements may have used any of our builds. Put on one zero, their energies agreed within 0.13 meV per atom in nine of ten, but about one magnetic run in fifty ended in another state."}, "notes": ["A learned potential took the relaxation's first steps, and DFT finished it. No distortion of lower symmetry was looked for, except any that an order of spins or orbitals brings, so the crystal may be unstable against one.", "The values with spin–orbit coupling rest on a further run, with no atom moved and the spins started along c. All the others leave it out.", "The hull is built from a list of measured and predicted phases of these elements, in the same method. Most of those were relaxed by a learned potential and then loosely by DFT, which in a few left the potential's cell as it was.", "In our tests the cohesive energies of 22 transition metals missed by 0.4 eV per atom on average, and a compound carries its elements' errors in proportion.", "The states at the Fermi level are averaged over about 0.1 eV.", "A label such as Nb1 counts that element's sites, in the structure's order.", "The formation energy is relative to ω-Ti (lower in r²SCAN than its usual form), bcc Nb and grey Sn.", "Our list of phases has no other structure of this formula, so none was compared.", "r²SCAN puts grey tin, the reference for Sn, about 0.1 eV per atom too far below white tin, the metal (against the real difference in Mehl et al., arXiv:2010.07168). So a metal's formation energy can be about 0.1 eV too high for each Sn atom, as our fit to measured intermetallics also finds, with a wide scatter. That changes its energy above the hull only where elemental Sn is a competing phase.", "r²SCAN can give a metal moments that are too large, or that the real one lacks, and can choose the wrong order."], "caution": "Some of these results are doubtful; see the notes after them.", "structure": {"cell": {"a": 3.492, "b": 13.785, "c": 4.579}, "sites": [["Ti", "2a", 0, 0, 0], ["Nb", "4i", 0, 0.3347, 0], ["Nb", "4j", 0, 0.1685, 0.5], ["Sn", "2c", 0.5, 0, 0.5]], "relaxed_in": "r²SCAN", "before_relaxation": {"source": "a calculated one from the Alexandria database", "space_group": "Cmmm", "cell": {"a": 3.48, "b": 13.853, "c": 4.606}, "sites": [["Ti", "2a", 0, 0, 0], ["Nb", "4i", 0, 0.3347, 0], ["Nb", "4j", 0, 0.1686, 0.5], ["Sn", "2c", 0.5, 0, 0.5]]}}, "values": {"formation_energy_eV_per_atom": -0.149, "energy_above_hull_meV_per_atom": 49, "cohesive_energy_eV_per_atom": 5.76, "band_gap_eV": 0.0, "states_at_fermi_level_per_eV_per_atom": 0.68, "unenhanced_sommerfeld_coefficient_mJ_per_K2_per_mol_of_atoms": 1.59, "density_g_per_cm3": 8.11, "volume_Å3_per_atom": 18.37, "magnetic_order": "antiferromagnetic", "kind_of_order_is_decided_in_this_method": false, "net_moment_μB_per_formula_unit": 0.0, "formation_energy_with_spin_orbit_eV_per_atom": -0.149, "band_gap_with_spin_orbit_eV": 0.0, "states_at_fermi_level_with_spin_orbit_per_eV_per_atom": 0.67, "dimensions_of_bonding": 3, "is_polar": false, "nearest_neighbours_Å": {"Nb–Nb": 2.85, "Ti–Nb": 2.87, "Ti–Sn": 2.88}, "neighbours": {"Ti": "8 Nb (4 at 2.87 and 4 at 3.26 Å), 4 Sn at 2.88 Å and 2 Ti at 3.49 Å", "Nb1": "2 Ti at 2.87 Å, 10 Nb at 2.88 to 3.49 Å and 2 Sn at 3.23 Å", "Nb2": "10 Nb (6 at 2.85 to 2.88 and 4 at 3.24 to 3.49 Å), 2 Sn at 2.91 Å and 2 Ti at 3.26 Å", "Sn": "4 Ti at 2.88 Å and 8 Nb (4 at 2.91 and 4 at 3.23 Å)"}, "shortest_distances_of_other_pairs_Å": {"Sn–Sn": 3.49}, "lowest_mixture_of_other_formulas": [{"formula": "TiNb12Sn3", "space_group": "Pmmm", "share_of_atoms": 0.533, "formation_energy_eV_per_atom": -0.191, "structure_is_from": "Alexandria"}, {"formula": "Ti2NbSn", "space_group": "Cmcm", "share_of_atoms": 0.267, "formation_energy_eV_per_atom": -0.358, "structure_is_from": "OQMD"}, {"formula": "Nb", "share_of_atoms": 0.2}], "energy_above_that_mixture_meV_per_atom": 49}, "notes_on_the_results": {"notes": ["The magnetic order is undecided, since the lowest states are too close to rank with confidence."]}, "run_times": {"relaxation_and_ground_state": ["The learned potential PET-MAD, first guess at the structure, which DFT may not use (6 atoms): 15 s on 4 vCPUs (Intel Xeon).", "r²SCAN single point, 8 runs: from 9 s (6 atoms, 288 k-points, light settings) to 28 s (12 atoms, 144 k-points, spin-polarised, light settings) on 4 vCPUs (AMD EPYC), summing to 2.2 min.", "r²SCAN single point, 8 runs (spin-polarised): from 8 s (12 atoms, 144 k-points, light settings) to 31 s (24 atoms, 96 k-points, light settings) on 16 vCPUs, summing to 2.4 min.", "r²SCAN relaxation, 2 runs (spin-polarised): 21 s (12 atoms, 200 k-points, 5 steps) and 23 s (6 atoms, 450 k-points, 7 steps) on 16 vCPUs (AMD EPYC).", "r²SCAN single point with band energies (12 atoms, 480 k-points, bands at 288 k-points, spin-polarised): 43 s on 16 vCPUs (Intel Xeon).", "r²SCAN single point with density of states (12 atoms, 96 k-points, 768-point k-mesh for the density of states, spin-polarised): 24 s on 16 vCPUs (AMD EPYC).", "r²SCAN+SOC single point with density of states (12 atoms, 96 k-points, 768-point k-mesh for the density of states): 98 s on 16 vCPUs (AMD EPYC).", "Together these used 1.7 vCPU-hours."]}}